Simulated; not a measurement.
{"formula": "Ag6MnF12", "space_group": "R-3", "property": "magnetic ground state among collinear orders", "method": {"name": "r²SCAN+U (U = 1.7 eV on Mn)", "program": "dft", "known_error": "On oxides and halides with a U in our tests, it told rightly whether a magnet has a net moment or is an antiferromagnet in 158 of 184, missed measured ordered moments by 0.3 μB on average, and gave an order to 10 of 11 that really have none. Its competing phases and elements may have used one too. Put on one zero, their energies agreed within 0.13 meV per atom in nine of ten, but about one magnetic run in fifty ended in another state."}, "notes": ["The moments are spins alone, and a site's is that within a sphere whose radius is about 0.4 of its atom's shortest bond.", "A label such as F1 counts that element's sites, in the structure's order.", "The polarisation is averaged over about 0.1 eV."], "caution": "Some of these results are doubtful; see the notes after them.", "values": {"magnetic_order": "ferromagnetic", "kind_of_order_is_decided_in_this_method": true, "net_moment_μB_per_formula_unit": 1.0, "magnetisation_T": 0.042, "site_moments_μB": {"Ag": -0.23, "Mn": 2.63, "F1": -0.09}, "spin_polarisation_at_fermi_level_percent": 100, "whole_band_gap_of_the_insulating_spin_eV": 2.43}, "structure": {"cell": {"a": 10.016, "c": 9.534}, "sites": [["Ag", "18f", 0.0436, 0.2476, 0.6531], ["Mn", "3a", 0, 0, 0], ["F", "18f", 0.0224, 0.2342, 0.4001], ["F", "18f", 0.0562, 0.1707, 0.8917]], "relaxed_in": "r²SCAN+U (U = 1.7 eV on Mn)", "starting_structure": "a calculated one from the Alexandria database"}, "ground_state": {"method": "r²SCAN+U", "program": "dft", "energy_above_hull_meV_per_atom": 7}, "notes_on_the_results": {"notes": ["By their coarse meshes of k-points, the list's energies can be several meV off.", "The pairs that F bridges at over 140° are Ag–F–Mn at 4.02 Å (142°), all opposed.", "This is the lowest state found from 27 collinear starts. The list's distances and energies, per Mn, are from rougher runs with fewer k-points, on the structure relaxed from parallel spins. With the full k-points, and relaxed only where that promised a gain, the best other state lies 45 meV per Mn higher. The list leaves out further states, from +62 up.", "The electrons with a U may settle in several states, and this is the lowest that a search found in this cell.", "The ground state's Fermi level lies about 0.3 eV below a gap of about 0.9 eV, with 2 holes between them for every 19 atoms. It is a half-metal, with its gap in the minority spin.", "The crystal comes out as a metal with its U, which suits insulators: a U favours moments, and an order of charges or orbitals that would open a gap can be missed."]}}